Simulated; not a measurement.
{"fragment": "RuH(PF3)3", "formula": "RuP3HF9", "face": "Ru(0001)", "about": "Part of a network of reactions for the thermal atomic layer deposition of Ru on itself. The slab was cut from the crystal at rev-vdW-DF2's lattice (a = 2.711, c = 4.276 Å), and is 6.4 Å thick, with its lowest 50% of atoms held. In rev-vdW-DF2's tests of this slab with Cl, CO and an adatom, a finer k-mesh than the energies' moved an energy of adsorption by up to 0.01 eV (0.5%), a wider cell (where the site was the same) by 0.01 eV (0.6%), and more held layers by 0.07 eV (3.3%), where the percentages are of those energies' mean size.", "method": "Plane-wave PAW DFT. rev-vdW-DF2 made the structures and vibrations, from starts that learned potentials proposed, and r²SCAN+rVV10, optB88-vdW and RPBE are single points on those structures. optB88-vdW is close kin to rev-vdW-DF2, so their agreement shows little, and RPBE has no dispersion, so it binds large fragments too weakly. A star marks what is adsorbed. Each fragment is alone in its cell on a clean face, where a film that grows is crowded and rough. Energies are electronic, with no zero-point energy unless they say so. The slab is Ru100, with its lowest 50 atoms held, in a cell of 1.59 nm² by 25 Å, with a dipole correction. Its k-mesh is 2×2 shifted for structures and 3×3 shifted for energies, which are extrapolated from a Gaussian smearing of 0.2 eV. Each energy had a search for lower electronic states. rev-vdW-DF2's also tested for a magnet, and the other methods have spin only where it found one. Free molecules and solids were relaxed in rev-vdW-DF2 too, in cells and meshes of their own, and each method has one cutoff for them and the slab. Atoms count as bonded within 1.22 times the sum of their covalent radii plus 0.1 Å, and hollows of different stacking aren't told apart. Wavenumbers are with the slab held still, so by the reduced mass the stretch of a bond to one of its atoms is too low, by up to about half where that atom is much the lighter.", "search": "The learned potential PET-MAD relaxed 112 starts, which were made by docking it at random sites. It then tried 96 changes to the lowest. Another learned potential relaxed 144 more starts. DFT relaxed 4 of the proposed structures.", "known_errors": ["Against 9 binding energies of H, O and small molecules on Ru, Rh and Ir, derived from measurements, the mean absolute error was 0.33 eV (29% of the mean size) in rev-vdW-DF2, 0.49 (43%) in r²SCAN+rVV10, 0.33 (29%) in optB88-vdW and 0.29 (25%) in RPBE. In rev-vdW-DF2, all of them were too strong. RPBE's error is mostly that of NH₃ and two alkanes, which it binds too weakly or not at all. In rev-vdW-DF2, 7 differences between them of over 0.2 eV (0.61 on average) were 25% off, and 100% had the right sign. So rev-vdW-DF2 missed our pass mark (0.2 eV and 25%, with differences under 50% off and 85% right in sign). Trends between faces are barely tested. No measured case had a halogen, a precursor or a large ligand, or was on Mo or a compound.", "In all 26 whole reactions that were checked against tabulated enthalpies (of metal halides, carbonyls and RuO₄), all four methods put the way from the gaseous precursor to the film too far uphill, by a mean 1.6 to 1.9 eV a molecule (47% to 57% of the mean size). Their spread doesn't show this error, and how it's shared among the steps is unknown.", "A random 75 early fragments were searched again, about three times as hard and from another seed. In rev-vdW-DF2 that found a state over 0.1 eV lower (3% of a mean formation energy) in 6 of them, by at most 0.8 eV. The larger ones among them had had about 50 to 65 starts on PET-MAD, where later ones have 112."], "first_starts_that_became_something_else_on_PET-MAD": {"RuH(PF2)(PF3)2* + F*": 28, "RuH(PF2)2F(PF3)* + F*": 7, "RuH(PF2)2(PF3)* + 2 F*": 7, "Ru(PF2)(PF3)2* + F* + H*": 4, "others": 15}, "formation_energy_eV": {"reaction": "Ru(solid) + 9 HF(g) + 3 PH3(g) → RuH(PF3)3* + 8.5 H2(g)", "rev-vdW-DF2": -7.98, "r²SCAN+rVV10": -9.2, "optB88-vdW": -8.44, "RPBE": -5.15, "range": "4.05 eV, 53% of their mean size (1.22 eV without RPBE)", "signs": "agree"}, "in_rev-vdW-DF2": {"bonded": "Ru to 3 Ru; H to 2 Ru", "bonds_to_the_slab_Å": {"Ru1–Ru(s)": [2.65, 2.78, 2.79], "H14–Ru(s)": [1.96, 1.96]}, "own_bonds_Å": {"Ru1–P3": 2.21, "F2–P3": 1.58, "P3–F4": 1.58, "P3–F5": 1.58, "Ru1–P7": 2.21, "F6–P7": 1.58, "P7–F8": 1.58, "P7–F9": 1.58, "Ru1–P11": 2.2, "F10–P11": 1.59, "P11–F12": 1.59, "P11–F13": 1.58, "Ru1–H14": 1.93}, "bader_charge_e": -0.4, "bader_charges_e": {"Ru1": -0.03, "F2": -0.79, "P3": 2.38, "F4": -0.81, "F5": -0.81, "F6": -0.81, "P7": 2.38, "F8": -0.79, "F9": -0.81, "F10": -0.81, "P11": 2.33, "F12": -0.81, "F13": -0.79}, "work_function_eV": {"clean": 5.29, "with_it": 5.51}, "d_band_centre_of_the_bonded_atoms_when_clean_eV": -1.46, "largest_move_of_a_slab_atom_Å": 0.04, "wavenumbers_cm-1": "18 21 29 36 36 44 53 59 64 66 69 123 178 188 189 195 199 208 282 285 305 329 337 353 360 365 374 487 488 500 703 766 785 787 792 796 810 818 818 822 861 957", "poses_and_their_eV_above_it_on_the_structures_mesh": [["Ru to 3 Ru; H to 2 Ru", 0.0], ["Ru to 3 Ru; H to 1 Ru", 0.03]], "structure_Å": "Ru1 0.00 0.00 2.23; F2 -1.52 -0.71 5.05; P3 -1.64 -0.79 3.48; F4 -3.09 -0.18 3.36; F5 -2.03 -2.32 3.39; F6 3.09 -0.16 3.36; P7 1.64 -0.78 3.48; F8 1.52 -0.70 5.05; F9 2.04 -2.31 3.39; F10 1.20 3.03 2.98; P11 0.00 2.00 3.14; F12 -1.19 3.03 2.97; F13 -0.01 2.02 4.73; H14 0.01 -1.64 1.21; Ru(s) -1.38 -0.97 0.01; Ru(s) 1.40 -0.97 0.02; Ru(s) 0.01 1.42 -0.01"}, "doubts": ["Some of these results are doubtful; see the notes after them."], "notes_on_the_results": {"doubts": ["In DFT 1 of its 4 starts didn't stay whole, and the lowest of those became RuH(PF2)(PF3)2* + F*, so this minimum may be a high and short-lived one, whose energy is no guide to how strongly the face binds it."]}, "run_times": ["a search for a fragment's poses with the learned potential PET-MAD (114 atoms): 2,082 s on 16 vCPUs (AMD EPYC).", "relaxations with a learned potential, and not DFT (114 atoms): 41 s on one shared H100.", "rev-vdW-DF2 relaxation of a slab, 5 runs (100 to 114 atoms): 82 to 1,728 s each on 16 vCPUs (AMD EPYC).", "rev-vdW-DF2 single point on a slab, with a search for lower electronic states, 3 runs (100 to 114 atoms): 47 to 1,295 s each on 16 vCPUs (AMD EPYC).", "r²SCAN+rVV10 single point on a slab, with a search for lower electronic states, 2 runs (100 to 114 atoms): 266 to 544 s each on 16 vCPUs (AMD EPYC).", "optB88-vdW single point on a slab, with a search for lower electronic states, 2 runs (100 to 114 atoms): 78 to 120 s each on 16 vCPUs (AMD EPYC, Intel Xeon).", "RPBE single point on a slab, with a search for lower electronic states, 2 runs (100 to 114 atoms): 54 to 133 s each on 16 vCPUs (AMD EPYC).", "rev-vdW-DF2 force constants of an adsorbate by finite differences in the DFT code, 3 runs (114 atoms): 983 to 1,850 s each on 16 vCPUs (AMD EPYC)."]}